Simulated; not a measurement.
{"formula": "TlTmSnBr6", "space_group": "P312", "property": "refractive index and optical absorption", "method": {"name": "r²SCAN+rVV10 by independent particles, moved to HSE06's gap, without excitons, local fields, phonons or spin–orbit coupling", "program": "our DFT code", "known_error": "We have no test with 4f electrons held in the core, and in our tests on 54 other crystals with direct gaps over 1.2 eV, it missed the refractive index measured below the gap by 3% on average."}, "notes": ["The 4f electrons of Tm are held in the core, so every transition from or to them is missing, and the real crystal can absorb light below these onsets.", "The onsets share the error of HSE06's gap. In our tests on ten halides of Tl or Pb, HSE06 without spin–orbit coupling missed the measured gap by 0.3 eV on average, either way.", "In our tests on five halides of Tl or Pb, HSE06's gap with the coupling was 0.4 to 1.0 eV narrower than the measured one.", "The remaining notes are on the crystal's structure and ground state.", "Tm is calculated as trivalent, with its 4f electrons held in the core, so their moment and levels are left out. Its PAW file is pslibrary's, regenerated with an added f projector that was set by agreement with VASP.", "Tm's empty 4f level may really lie below the conduction band, and narrow the gap.", "The gap in r²SCAN+rVV10 is usually too narrow, unless a real 4f level lies inside it.", "With spin–orbit coupling a gap in r²SCAN+rVV10 is usually too narrow, so it needn't be nearer the real one than the gap without.", "The ground state's values with spin–orbit coupling are our DFT code's without it, plus the changes that VASP finds in r²SCAN, since our DFT code can't add it with our PAW files that hold 4f electrons in the core."], "caution": "Some of these results are doubtful; see the notes after them.", "structure": {"cell": {"a": 7.438, "c": 6.764}, "sites": [["Tl", "1a", 0, 0, 0], ["Tm", "1d", "1/3", "2/3", 0.5], ["Sn", "1f", "2/3", "1/3", 0.5], ["Br", "6l", 0.0212, 0.3791, 0.2619]], "relaxed_in": "r²SCAN+rVV10", "starting_structure": "a calculated one from the Alexandria database"}, "values": {"refractive_index_at_long_wavelengths": 2.04, "electronic_permittivity": 4.18, "refractive_index_at_589_nm": 2.14, "refractive_index_at_589_nm_by_polarisation": {"across c": 2.16, "along c": 2.09}, "birefringence_at_long_wavelengths": 0.056, "birefringence_at_589_nm": 0.067, "abbe_number": 15, "onset_of_direct_absorption_at_1_per_μm_eV": 4.0, "onset_above_band_gap_eV": 0.08, "onset_of_direct_absorption_at_10_per_μm_eV": 4.1, "direct_absorption_at_589_nm_per_μm": 0, "efficiency_of_an_ideal_solar_cell_0.5_μm_thick_by_direct_absorption_percent": 0.0}, "ground_state": {"method": "r²SCAN+rVV10", "program": "our DFT code", "energy_above_hull_meV_per_atom": 33, "magnetic_order_without_4f_moments": "none"}, "notes_on_the_results": {"notes": ["Every transition is moved up by 0.45 eV, which makes the least direct gap 3.99 eV, as in HSE06. The band gap in HSE06 is 3.92 eV, and without phonons nothing is absorbed between the two.", "The transition across r²SCAN+rVV10's least direct gap, at Γ, is allowed: its Kane energy 2|p|²/m is 1.30 eV, as a mean over polarisations (0.00 across c and 3.9 along c).", "The polarisations' onsets lie close together: their spread, from where one reaches 1 per μm to where all do, is 0.03 eV.", "Up to 11 eV, the mean ε₂, smoothed by 0.1 eV, has peaks of 6.6 at 4.6 eV, 7.5 at 5.9 eV and 3.6 at 10.5 eV.", "Spin–orbit coupling, which is left out, narrows the least direct gap by an estimated 0.18 eV, and may move the onsets by as much.", "The remaining notes are on the crystal's structure and ground state.", "The ground state's band edges weren't searched for again with spin–orbit coupling, so its gap with that may be too wide."]}, "run_times": {"this_property": ["Our DFT code, HSE06 single point with band energies (9 atoms, 3×3×3 k-mesh, bands at 6 k-points): 2.0 min on 16 vCPUs (Intel Xeon).", "Our DFT code, r²SCAN+rVV10 single point with independent-particle optics (9 atoms, 4×4×4 k-mesh, 101 bands, k·p interpolation between the k-points): 63 s on 4 vCPUs (Intel Xeon).", "Our DFT code, r²SCAN+rVV10 single point with independent-particle optics (9 atoms, 4×4×4 k-mesh, 1 k-point for the optics, 31 empty bands): 33 s on 4 vCPUs (Intel Xeon).", "Together these used 39 vCPU-minutes."]}}